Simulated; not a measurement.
{"formula": "MnSn2SbTe5", "space_group": "Cmc2_1", "property": "Bader charges", "method": {"name": "r²SCAN+rVV10, with Bader's analysis of the density", "program": "our DFT code", "known_error": "In our tests on over 100 crystals, our DFT code's and VASP's mean charges of an element differed by 0.01 e in the median, and by about 0.3 e at most, in perchlorates, where our DFT code's match a calculation with all the electrons."}, "notes": ["Sites are numbered by element in the order of the structure's list, and are given only where an element's atoms differ by 0.05 e or more.", "A Bader charge is not an oxidation state: in a salt it's usually smaller, and in an alloy it also counts how the atoms share the space.", "Our own script averages the atoms' charges, and gives any maximum of the density on a bond between two like atoms of a non-metal or metalloid to those atoms.", "The values leave out spin–orbit coupling.", "The remaining notes are on the crystal's structure and ground state.", "r²SCAN+rVV10 can choose the wrong magnetic order, or give one to a crystal that really has none."], "caution": "The crystal's structure or ground state is in some doubt; see the notes after the results.", "structure": {"cell": {"a": 4.241, "b": 19.151, "c": 13.777}, "sites": [["Mn", "4a", 0, 0.0342, 0], ["Sn", "4a", 0, 0.3715, 0.0975], ["Sn", "4a", 0, 0.3886, 0.752], ["Sb", "4a", 0, 0.2835, 0.435], ["Te", "4a", 0, 0.0312, 0.6711], ["Te", "4a", 0, 0.0976, 0.424], ["Te", "4a", 0, 0.1569, 0.096], ["Te", "4a", 0, 0.2344, 0.7872], ["Te", "4a", 0, 0.4272, 0.3895]], "relaxed_in": "r²SCAN+rVV10", "starting_structure": "a calculated one from the Alexandria database"}, "values": {"mean_charges_e": {"Mn": 0.89, "Sn": 0.68, "Sb": 0.57, "Te": -0.56}, "charges_of_unlike_sites_e": {"Te1": -0.59, "Te2": -0.67, "Te3": -0.58, "Te4": -0.44, "Te5": -0.53}, "mean_basin_volumes_Å3": {"Mn": 14.2, "Sn": 27.9, "Sb": 27.7, "Te": 36.4}}, "ground_state": {"method": "r²SCAN+rVV10", "program": "our DFT code", "energy_above_hull_meV_per_atom": 77, "magnetic_order": "antiferromagnetic"}, "notes_on_the_results": {"notes": ["The remaining notes are on the crystal's structure and ground state.", "Calculated moments can open a gap as narrow as this crystal's in one that is really a metal, as r²SCAN's do in TaSe₂, though a real gap may also be wider."]}, "run_times": {"this_property": ["Our DFT code, r²SCAN+rVV10 single point with Bader charges (36 atoms, 96 k-points, spin-polarised): 11 min on 16 vCPUs (AMD EPYC)."]}}